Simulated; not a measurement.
{"film": "amorphous In–Ga–Zn oxide (In:Ga:Zn = 4:1:1)", "defect": "one added H", "method": "Plane-wave PAW DFT in VASP 6.6.1, with the potentials In_d, Ga_d_GW, Zn, O and H, at 450 eV, in a periodic amorphous cell of about 72 metal atoms, made self-consistent at the one k-point (¼, ¼, ¼). Each run begins with a rough one in PBEsol, which in a charged cell gives a BRMIX warning, as it starts from neutral atoms. Every run is a single point at a structure that r²SCAN relaxed in our DFT code, in a cell that a learned potential had quenched. A defect's structure is a minimum from a search about one site. It needn't be the lowest there, nor its charge the stable one. The cell has one defect for about 100 O, and a uniform background cancels any charge. Its O are matched to the perfect film's by the least movement, which also names any vacant site, and a distance from the defect is from the nearest of that site and its H. r²SCAN and LAK are meta-GGAs, and HSE06 is a screened hybrid. A quadrupole coupling, as NMR sees it, is C_Q = eQV_zz/h, where V_zz is the largest principal value in size of the electric field gradient at the nucleus, with the atoms at rest and no spin. η is that tensor's asymmetry, from 0 to 1, and near 1 the sign of C_Q means little. Q is 2.85783 for ²H, −25.58 for ¹⁷O, 772 for ¹¹⁵In, 107 for ⁷¹Ga and 122 for ⁶⁷Zn, in mb (Pyykkö, Mol. Phys. 116, 1328, 2018), the last good to 8%. The cores are frozen, so their polarisation is left out. The atoms described are any H, any hydroxyl's O, the nearest metal to any H on metal and, where electrons are trapped, the nearby metal or pair of metals whose spheres gain most s electrons in r²SCAN. Beside an H, those must also match the metals that hold the electrons in our DFT code. If that leaves no O or no metal, the most changed one is added, which is that within 4 Å whose 1s level the defect moves most, up or down. In, Ga and Zn count as bonded to O within 2.65, 2.35 and 2.5 Å, and to H within 2.45, 2.2 and 2.25, and H to O within 1.3.", "film's_making": "The film is modelled by 7 cubic, periodic and stoichiometric cells of 174 atoms, with no surface and no hydrogen of their own. A learned potential cooled each from a melt, at 10 K/ps from 1,900 to 700 K, at no pressure. 1 more of this film's cells was dropped for beginning to crystallise. r²SCAN relaxed the cells to zero pressure, though a cube keeps a shear stress of about 1 GPa, and aged them: it put a vacancy (neutral, and +2) or a proton at each O, or a hydride beside each metal atom, relaxed, undid that and relaxed again, and kept any form that was over 0.04 eV lower with no O–O or metal–metal bond. A wider search can still find lower ones. A sputtered or ALD film isn't made so, and its structure may differ.", "known_errors": "Against PySCF's r²SCAN with all electrons in 11 small molecules, the gradients at In, Ga and Zn were on average 10 to 12% too small with the usual potentials, and 2 to 4% with semicore ones, which free the next s and p shells. With either they were about 4% too small at O, and 3% too large at H. In four cells of amorphous InGaZnO₄, semicore potentials raised In's by 10%, Ga's by 9% and Zn's by 4%. No value here is corrected for that. In five defects' cells with the usual potentials, a cutoff of 600 eV or four k-points moved an element's in r²SCAN by under 1% on average. No larger cell was tried, and no second code has repeated a film.", "lab_check": "Against seven measured couplings of Zn, Ga and O in crystalline oxides and hydroxides, r²SCAN's median miss was 20%, which misses our bar of 15%, LAK's 20% and HSE06's 18%. r²SCAN's were 20 to 26% too small at three Ga, 43% at the one Zn, and up to 17% too large at three O. With semicore potentials, which we tried afterwards, its median miss was 18%. We found none at In or H, or in a film.", "series": "Quadrupole couplings: added H atoms in amorphous In–Ga–Zn oxide (In:Ga:Zn = 4:1:1)", "cell": {"name": "cell 1, site 140", "atoms_with_no_defect": "In48 Ga12 Zn12 O102", "side_Å": 13.16, "film's_density_g/cm³": 6.37}, "charge": "+1", "hydrogen_is": "a hydroxyl", "atoms_within_4_Å_of_the_defect_or_described_below,_by_their_numbers_in_this_cell,_xyz_in_Å": "H 174: 0.00 0.00 0.00; O 112: 0.52 0.33 -0.79; O 88: -0.56 -0.20 1.55; In 7: 2.41 -0.68 -1.00; In 39: -0.20 0.28 -2.73; In 34: 1.12 0.81 2.51; In 42: -2.28 1.05 1.58; O 124: 2.78 -0.14 1.14; O 84: -1.70 2.54 0.26; O 130: 1.53 2.39 1.18; In 21: 0.25 3.09 -0.29; Ga 51: -1.00 -1.34 3.00; O 162: -0.64 -3.43 -0.48; O 80: -0.83 -1.70 -3.05; O 86: -2.14 0.97 -2.82; O 136: 1.74 -0.99 -3.14; O 169: 2.51 -2.69 -0.57; O 98: 3.25 1.19 -1.44; Zn 69: -1.89 -2.77 -1.85; O 153: -0.88 1.70 3.39; O 170: 0.96 -1.19 3.63; O 96: -2.98 -0.86 2.49", "about_this_form": ["The film doesn't go back once this defect is undone, so its changes include a lasting rearrangement."], "nuclei": [{"nucleus": "²H of atom 174", "is": "a hydroxyl's H", "neighbours_(and_how_many_O_each_metal_has)": "nearest O at 0.999 and 1.66 Å; its O has In at 2.07 Å (5 O), In at 2.16 Å (6 O)", "C_Q_MHz": {"r²SCAN": 0.197, "LAK": 0.195, "HSE06": 0.197}, "η": {"r²SCAN": 0.04, "LAK": 0.04, "HSE06": 0.05}}, {"nucleus": "¹⁷O of atom 112", "is": "a hydroxyl's O", "neighbours_(and_how_many_O_each_metal_has)": "In at 2.07 Å (5 O), In at 2.16 Å (6 O); H at 0.999 Å", "from_the_defect_Å": 1.0, "in_the_perfect_film": "In at 2.02 Å (4 O), In at 2.06 Å (5 O), In at 2.23 Å (6 O)", "moved_from_there_Å": 0.51, "in_the_perfect_film_in_r²SCAN": {"C_Q_MHz": 5.6, "η": 0.32}, "C_Q_MHz": {"r²SCAN": -4.92, "LAK": -5.01, "HSE06": -5.01}, "η": {"r²SCAN": 0.72, "LAK": 0.65, "HSE06": 0.75}}, {"nucleus": "¹¹⁵In of atom 21", "is": "the most changed metal within 4 Å", "neighbours": "O at 2.07, 2.11, 2.13, 2.19 and 2.27 Å; nearest metal In at 3.13 Å", "from_the_defect_Å": 3.12, "in_the_perfect_film": "O at 2.11, 2.14, 2.20, 2.23, 2.23 and 2.24 Å; nearest metal In at 3.16 Å", "moved_from_there_Å": 0.11, "in_the_perfect_film_in_r²SCAN": {"C_Q_MHz": 126, "η": 0.34}, "C_Q_MHz": {"r²SCAN": 293, "LAK": 291, "HSE06": 311}, "η": {"r²SCAN": 0.65, "LAK": 0.66, "HSE06": 0.66}}], "other_atoms_within_4_Å": {"columns": "the atom (and its neighbours), its distance from the defect in Å, C_Q in MHz in the perfect film in r²SCAN, the same here in r²SCAN, LAK and HSE06, and η here in r²SCAN", "rows": ["O 88 (In2Ga) 1.66 3.37 2.88 2.69 2.97 0.44", "In 7 (6 O, was 5 O) 2.70 -251 -269 -268 -284 0.29", "In 39 (5 O, was 4 O) 2.75 210 164 162 173 0.46", "In 34 (6 O) 2.87 169 227 226 241 0.32", "In 42 (6 O) 2.97 258 341 338 358 0.47", "O 124 (In4) 3.01 -1.53 1.93 1.78 2.05 0.61", "O 84 (In3) 3.07 5.06 5.05 4.55 5.39 0.35", "O 130 (In3) 3.08 3.47 4.79 4.40 5.07 0.62", "Ga 51 (5 O) 3.44 23.0 15.2 15.4 15.7 0.30", "O 162 (Ga2Zn) 3.52 5.47 5.37 4.91 5.61 0.28", "O 80 (InGaZn) 3.58 4.61 4.24 3.97 4.41 0.38", "O 86 (In3Zn) 3.67 -2.07 -1.88 -1.81 -1.94 0.20", "O 136 (In3Ga, was In2Ga) 3.72 4.92 3.40 3.22 3.53 0.43", "O 169 (In2Ga) 3.73 5.74 5.25 4.89 5.46 0.25", "O 98 (In4) 3.75 -1.39 -2.13 -2.03 -2.25 0.69", "Zn 69 (4 O) 3.83 -15.7 16.8 17.2 17.1 0.71", "O 153 (In4) 3.90 3.56 2.91 2.69 3.11 0.59", "O 170 (In3Ga) 3.94 3.02 3.50 3.23 3.71 0.15", "O 96 (In3Ga) 3.98 -1.76 -1.68 -1.57 -1.76 0.81"]}, "run_times": ["r²SCAN ground state, with core levels and field gradients, in VASP, 2 runs (174 to 175 atoms): 475 to 732 s each on 16 vCPUs (AMD EPYC, Intel Xeon).", "LAK ground state, with core levels and field gradients, in VASP (175 atoms): 949 s on 16 vCPUs (Intel Xeon).", "HSE06 ground state, with core levels and field gradients, in VASP (175 atoms): 3,445 s on 16 vCPUs (AMD EPYC)."]}